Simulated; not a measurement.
{"fragment": "CH2CHC", "formula": "C3H3", "face": "β-Mo₂N(001)", "about": "Part of a network of reactions for the thermal atomic layer deposition of Mo2N on itself. The slab was cut from the crystal at rev-vdW-DF2's lattice (a = 4.244, c = 7.987 Å), and is 10.3 Å thick, with its lowest 67% of atoms held and Mo and N outermost. In rev-vdW-DF2 it had the lowest surface energy of 12 endings with the film's own formula, of 8 low-index faces that aren't polar, each in its smallest cell. In rev-vdW-DF2's tests of this slab with Cl, CO and an adatom, a finer k-mesh than the energies' moved an energy of adsorption by up to 0.03 eV (1.3%), a wider cell (where the site was the same) by 0.01 eV (0.4%), and more held layers by 0.01 eV (0.6%), where the percentages are of those energies' mean size. In rev-vdW-DF2 3.5% of the bulk crystal's phonon modes are imaginary, down to 125i cm⁻¹, so it may distort, though this slab didn't. By that functional's static energies this ending would take up more N wherever the film is stable, so a lone fragment here binds to a face that would probably be partly covered. Vibrations are taken on a rigid slab, so by the reduced mass the stretch of a bond to one of its N, other than H's, can be a quarter or more too low. The film is taken to be this form of the crystal, though it may grow in another, or be amorphous.", "method": "Plane-wave PAW DFT. rev-vdW-DF2 made the structures and vibrations, from starts that learned potentials proposed, and r²SCAN+rVV10, optB88-vdW and RPBE are single points on those structures. optB88-vdW is close kin to rev-vdW-DF2, so their agreement shows little, and RPBE has no dispersion, so it binds large fragments too weakly. A star marks what is adsorbed. Each fragment is alone in its cell on a clean face, where a film that grows is crowded and rough. Energies are electronic, with no zero-point energy unless they say so. The slab is Mo72N36, with its lowest 72 atoms held, in a cell of 1.08 nm² by 25 Å, with a dipole correction. Its k-mesh is 2×2 shifted for structures and 3×3 shifted for energies, which are extrapolated from a Gaussian smearing of 0.2 eV. Each energy had a search for lower electronic states. rev-vdW-DF2's also tested for a magnet, and the other methods have spin only where it found one. Free molecules and solids were relaxed in rev-vdW-DF2 too, in cells and meshes of their own, and each method has one cutoff for them and the slab. Atoms count as bonded within 1.22 times the sum of their covalent radii plus 0.1 Å, and hollows of different stacking aren't told apart. Wavenumbers are with the slab held still, so by the reduced mass the stretch of a bond to one of its atoms is too low, by up to about half where that atom is much the lighter.", "search": "The learned potential PET-MAD relaxed 112 starts, which were made by docking it at random sites. It then tried 64 changes to the lowest. Another learned potential relaxed 144 more starts. DFT relaxed 2 of the proposed structures.", "known_errors": ["Against 9 binding energies of H, O and small molecules on Ru, Rh and Ir, derived from measurements, the mean absolute error was 0.33 eV (29% of the mean size) in rev-vdW-DF2, 0.49 (43%) in r²SCAN+rVV10, 0.33 (29%) in optB88-vdW and 0.29 (25%) in RPBE. In rev-vdW-DF2, all of them were too strong. RPBE's error is mostly that of NH₃ and two alkanes, which it binds too weakly or not at all. In rev-vdW-DF2, 7 differences between them of over 0.2 eV (0.61 on average) were 25% off, and 100% had the right sign. So rev-vdW-DF2 missed our pass mark (0.2 eV and 25%, with differences under 50% off and 85% right in sign). Trends between faces are barely tested. No measured case had a halogen, a precursor or a large ligand, or was on Mo or a compound.", "A random 75 early fragments were searched again, about three times as hard and from another seed. In rev-vdW-DF2 that found a state over 0.1 eV lower (3% of a mean formation energy) in 6 of them, by at most 0.8 eV. The larger ones among them had had about 50 to 65 starts on PET-MAD, where later ones have 112."], "formation_energy_eV": {"reaction": "3 CH4(g) → CH2CHC* + 4.5 H2(g)", "rev-vdW-DF2": 2.12, "r²SCAN+rVV10": 2.43, "optB88-vdW": 2.17, "RPBE": 3.3, "range": "1.18 eV, 47% of their mean size (0.31 eV without RPBE)", "signs": "agree"}, "in_rev-vdW-DF2": {"bonded": "C to 4 Mo; C to 2 Mo; C to 1 Mo", "bonds_to_the_slab_Å": {"C1–Mo(s)": [2.12, 2.15, 2.35, 2.54], "C2–Mo(s)": [2.31, 2.64], "C4–Mo(s)": [2.27]}, "own_bonds_Å": {"C1–C2": 1.41, "C2–H3": 1.12, "C2–C4": 1.44, "C4–H5": 1.09, "C4–H6": 1.09}, "bader_charge_e": -1.1, "bader_charges_e": {"C1": -0.78, "C2": -0.16, "H3": -0.01, "C4": -0.22, "H5": 0.04, "H6": 0.02}, "work_function_eV": {"clean": 4.15, "with_it": 4.07}, "d_band_centre_of_the_bonded_atoms_when_clean_eV": -0.3, "largest_move_of_a_slab_atom_Å": 0.18, "wavenumbers_cm-1": "131 207 240 328 383 412 561 686 817 880 974 1111 1195 1354 1405 2709 3021 3107", "structure_Å": "C1 0.00 0.00 0.82; C2 0.08 -1.09 1.71; H3 -0.87 -1.63 2.00; C4 1.31 -1.71 2.11; H5 2.14 -1.05 2.38; H6 1.25 -2.63 2.69; Mo(s) -1.52 -1.69 -0.30; Mo(s) 1.36 1.21 -0.26; Mo(s) -1.46 1.17 -0.24; Mo(s) 1.30 -1.71 -0.15"}, "doubts": ["Some of these results are doubtful; see the notes after them."], "notes_on_the_results": {"doubts": ["It had the program's warning on its electronic state: density in vacuum."]}, "run_times": ["a search for a fragment's poses with the learned potential PET-MAD (114 atoms): 801 s on 16 vCPUs (Intel Xeon).", "relaxations with a learned potential, and not DFT (114 atoms): 22 s on one shared H100.", "rev-vdW-DF2 relaxation of a slab, 3 runs (108 to 114 atoms): 56 to 264 s each on 16 vCPUs (AMD EPYC, Intel Xeon).", "rev-vdW-DF2 single point on a slab, with a search for lower electronic states, 3 runs (108 to 114 atoms): 35 to 627 s each on 16 vCPUs (AMD EPYC, Intel Xeon).", "r²SCAN+rVV10 single point on a slab, with a search for lower electronic states, 2 runs (108 to 114 atoms): 263 to 332 s each on 16 vCPUs (AMD EPYC, Intel Xeon).", "optB88-vdW single point on a slab, with a search for lower electronic states, 2 runs (108 to 114 atoms): 172 to 247 s each on 16 vCPUs (Intel Xeon).", "RPBE single point on a slab, with a search for lower electronic states, 2 runs (108 to 114 atoms): 180 to 317 s each on 16 vCPUs (Intel Xeon).", "rev-vdW-DF2 force constants of an adsorbate by finite differences in the DFT code (114 atoms): 1,236 s on 16 vCPUs (Intel Xeon)."]}